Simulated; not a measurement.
{"formula": "BaFe2S4", "space_group": "I4/m", "property": "magnetic ordering temperature, exchange couplings and magnons", "method": {"name": "r²SCAN linear response, with a classical Monte Carlo", "program": "The DFT code and UppASD 6.0.2", "known_error": "On insulators it came within a fifth of the measured ordering temperature for 10 of 16 in our first test, but within a quarter for only 3 of 11 in a second, where it gave 0.5 to 5 times the measured one."}, "notes": ["The spins are turned slightly, with all the electrons free to relax, and the energy is mapped on E = −Σ J e·e over pairs of unit vectors, so a positive J favours parallel spins.", "The magnons are from linear spin-wave theory without anisotropy.", "The response is on a k-mesh of 216 points, with 82 empty bands and a smearing of 0.05 eV.", "The Curie–Weiss temperature is much rougher than an ordering temperature, and can have the wrong sign where couplings compete.", "A coupling's neighbours are the number of such pairs that an atom of its first site has, on average.", "With the same couplings, quantum spins S would have mean-field and Curie–Weiss temperatures (S + 1)/S times as large as these classical ones.", "For Cr, Mn, Fe and Ni, r²SCAN's couplings are about 1.1 to 1.7 times too strong (judging by Alaei et al., arXiv:2504.15764). Classical spins order too low, which partly hides that in the temperature.", "The remaining notes are on the crystal's structure and ground state.", "A real form can lie above another if it is made at high pressure or temperature. DFT can also misrank two forms, as r²SCAN puts rutile above anatase, and hcp Co above bcc.", "r²SCAN can choose the wrong magnetic order, or give one to a crystal that really has none."], "caution": "Some of these results are doubtful; see the notes after them.", "structure": {"cell": {"a": 7.752, "c": 5.351}, "sites": [["Ba", "2a", 0, 0, 0], ["Fe", "4d", 0, 0.5, 0.25], ["S", "8h", 0.1945, 0.3801, 0]], "relaxed_in": "r²SCAN", "starting_structure": "a calculated one from the Materials Project"}, "values": {"neel_temperature_K": null, "mean_field_temperature_K": 2170, "curie_weiss_temperature_K": -2500, "model_keeps_the_order": true, "magnon_bandwidth_meV": 262, "fastest_magnon_speed_km_per_s": 110, "slowest_magnon_speed_km_per_s": 26, "mean_spins_with_what_they_induce_μB": {"Fe": 3.94}, "chief_couplings": [{"pair": "Fe–Fe", "distance_Å": 2.68, "neighbours": 2, "spins": "opposed", "J_meV": -295.3}, {"pair": "Fe–Fe", "distance_Å": 5.35, "neighbours": 2, "spins": "parallel", "J_meV": -22.5}, {"pair": "Fe–Fe", "distance_Å": 7.66, "neighbours": 4, "spins": "opposed", "J_meV": -2.2}, {"pair": "Fe–Fe", "distance_Å": 7.66, "neighbours": 4, "spins": "opposed", "J_meV": 0.1}]}, "ground_state": {"method": "r²SCAN", "program": "dft", "energy_above_hull_meV_per_atom": 9, "magnetic_order": "antiferromagnetic"}, "notes_on_the_results": {"notes": ["In this calculation it is an insulator.", "All of one atom's couplings add up to: Fe +561 meV. In such a sum each counts as positive where it favours this order. The model fades them out between 7 and 14 Å, and each sum is of the faded ones, though the chief couplings are given whole. In the model, parallel spins lie 604 meV per spin above this order, with the structure held.", "In the model this order is stable against every small turn, so no spiral, canting or other order lies lower.", "In a classical Monte Carlo (UppASD) it orders at 337 K, against 2170 K in mean field. Its couplings of over a twentieth of the strongest join the spins only into chains. The Monte Carlo's figure then rests on what little holds the order together, and on the shape of the sample that was simulated, so it isn't given as a value. Whether and where the real crystal orders would also depend on quantum fluctuations and on the anisotropy, which is left out.", "The remaining notes are on the crystal's structure and ground state.", "The crystal lies 9 meV per atom above another structure of this formula, one from the Materials Project in space group I422.", "Without a U, the gap in r²SCAN of a compound with moments on an open d shell can be several times too narrow."]}, "run_times": {"this_property": ["r²SCAN single point (7 atoms, 96 k-points, spin-polarised, light settings): 8 s on 4 vCPUs (AMD EPYC).", "r²SCAN single point with exchange couplings (7 atoms, 6×6×6 k-mesh, spin-polarised): 70 s on 16 vCPUs (AMD EPYC).", "UppASD, classical Heisenberg Monte Carlo temperature scan with the model's ground state and spin waves (2 spins and 150 couplings per cell, supercells of some thousands of spins): 20 s on 16 vCPUs (AMD EPYC).", "Together these used 25 vCPU-minutes."]}}